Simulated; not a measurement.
{"formula": "Sc5GaSn3", "space_group": "P6_3/mcm", "property": "Bader charges", "method": {"name": "r²SCAN, with Bader's analysis of the density", "program": "our DFT code", "known_error": "In our tests on over 100 crystals, our DFT code's and VASP's mean charges of an element differed by 0.01 e in the median, and by about 0.3 e at most, in perchlorates, where our DFT code's match a calculation with all the electrons."}, "notes": ["Sites are numbered by element in the order of the structure's list, and are given only where an element's atoms differ by 0.05 e or more.", "A Bader charge is not an oxidation state: in a salt it's usually smaller, and in an alloy it also counts how the atoms share the space.", "Our own script averages the atoms' charges, and gives any maximum of the density on a bond between two like atoms of a non-metal or metalloid to those atoms.", "Electrons between the atoms, as in an electride, count as an atom's unless the density has a maximum there.", "The values leave out spin–orbit coupling."], "caution": "The crystal's structure or ground state is in some doubt; see the notes after the results.", "structure": {"cell": {"a": 8.661, "c": 6.098}, "sites": [["Sc", "4d", "1/3", "2/3", 0], ["Sc", "6g", 0.2617, 0, 0.25], ["Ga", "2b", 0, 0, 0], ["Sn", "6g", 0.6126, 0, 0.25]], "relaxed_in": "r²SCAN", "starting_structure": "a calculated one from the Open Quantum Materials Database"}, "values": {"mean_charges_e": {"Sc": 1.4, "Ga": -1.27, "Sn": -1.91}, "charges_of_unlike_sites_e": {"Sc1": 1.34, "Sc2": 1.44}, "mean_basin_volumes_Å3": {"Sc": 12.8, "Ga": 24.2, "Sn": 36.6}}, "ground_state": {"method": "r²SCAN", "program": "our DFT code", "energy_above_hull_meV_per_atom": 0, "magnetic_order": "antiferromagnetic", "kind_of_order_is_decided_in_this_method": false}, "notes_on_the_results": {"notes": ["The remaining notes are on the crystal's structure and ground state.", "The magnetic order is undecided, since the lowest states are too close to rank with confidence. DFT often gives a metal weak moments that the real one lacks, so this one's may not be real."]}, "run_times": {"this_property": ["Our DFT code, r²SCAN single point with Bader charges (18 atoms, 288 k-points, spin-polarised): 2.1 min on 16 vCPUs (AMD EPYC)."]}}